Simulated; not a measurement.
{"formula": "AcScNpO6", "space_group": "P-31c", "property": "magnetic ground state among collinear orders", "method": {"name": "r²SCAN+U (U = 1 eV on Np)", "program": "dft", "known_error": "Our tests don't give its error for the magnetic order of a compound of Np or Pu, and it can choose the wrong order, or give one to a crystal that really has none."}, "notes": ["The moments are spins alone, and a site's is that within a sphere whose radius is about 0.4 of its atom's shortest bond.", "The values with spin–orbit coupling rest on a further run, with no atom moved and the spins started along c. All the others leave it out. A small change in an actinide's spin doesn't show that the coupling matters little.", "The moments on neptunium are the spins alone, without the orbital moment, which opposes the spin and is usually as large or larger. The real moments on neptunium, and their order, may be quite different, or they may vanish.", "With spin–orbit coupling a gap in r²SCAN+U is usually too narrow, so it needn't be nearer the real one than the gap without."], "caution": "Some of these results are doubtful; see the notes after them.", "values": {"magnetic_order": "ferromagnetic", "kind_of_order_is_decided_in_this_method": false, "net_moment_μB_per_formula_unit": 1.0, "magnetisation_T": 0.082, "site_moments_μB": {"Np": 1.05, "O": -0.05}, "with_spin_orbit": {"sizes_of_spin_moments_μB": {"Np": 0.97}, "net_spin_moment_μB_per_formula_unit": 0.94}, "without_it_on_the_same_k_points": {"sizes_of_spin_moments_μB": {"Np": 1.05}, "net_spin_moment_μB_per_formula_unit": 1.0}, "list_of_orders": [{"order": "parallel spins", "energy_meV_per_magnetic_atom": 0}, {"order": "spins opposed in none of the Np–Np pairs at 5.57 Å and half at 6.17 Å", "energy_meV_per_magnetic_atom": 0.0}, {"order": "spins opposed in none of the Np–Np pairs at 5.57 Å and all at 6.17 Å", "energy_meV_per_magnetic_atom": 0.0}, {"order": "spins opposed in 2/3 of the Np–Np pairs at 5.57 Å and 1/3 at 6.17 Å", "energy_meV_per_magnetic_atom": 0.1}]}, "structure": {"cell": {"a": 5.568, "c": 10.53}, "sites": [["Sc", "2c", "1/3", "2/3", 0.25], ["Ac", "2b", 0, 0, 0], ["Np", "2d", "2/3", "1/3", 0.25], ["O", "12i", 0.0065, 0.3704, 0.6445]], "relaxed_in": "r²SCAN+U (U = 1 eV on Np)", "starting_structure": "a calculated one from the Alexandria database"}, "ground_state": {"method": "r²SCAN+U", "program": "dft", "energy_above_hull_meV_per_atom": 0}, "notes_on_the_results": {"notes": ["By their coarse meshes of k-points, the list's energies can be several meV off.", "The lowest orders that were compared lie within 1 meV per magnetic atom of each other, so in this method the crystal would order only below about 10 K, if at all, unless other pairs of spins couple more strongly.", "The magnetic order is undecided, since the lowest states are too close to rank with confidence. One of them has opposed spins and no net moment, and the values are for another.", "This is the lowest state found from seven collinear starts. The list's distances and energies, per Np, are from rougher runs with fewer k-points, on the structure relaxed from parallel spins. The gap depends on the order: in r²SCAN+U and on the same k-points, another state, with opposed spins and no net moment, has a gap that is 0.10 eV wider. The list leaves out further states, from +0.1 up.", "The electrons with a U may settle in several states, and this is the lowest that a search found in this cell."]}}